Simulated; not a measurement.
{"formula": "MgSeO4", "space_group": "Cmcm", "property": "point defect", "of": {"defect": "C on O's site", "site": ["O", "8g", 0.2472, 0.4717, 0.25]}, "method": {"name": "HSE06 supercell at one k-point, with the atoms held where r²SCAN left them after a search in PBEsol, and corrected for its size", "program": "VASP 6.6.1, with our DFT code for the band gap and the permittivities, and pydefect 0.10.1 for the correction", "known_error": "Only two deep acceptors' levels were checked, which were 0.06 and 0.13 eV deeper than measured."}, "notes": ["Only the nearest neighbours are listed, so longer bonds may be left out.", "The remaining notes are on the crystal's structure and ground state.", "The gap in r²SCAN is typically 20 to 30% too narrow, by our tests."], "caution": "Some of these results are doubtful; see the notes after them.", "values": {"host_band_gap_eV": 5.34, "stable_charges": [2, 1, 0], "transition_levels": [{"charges": "+2/+1", "above_valence_band_eV": 1.98, "below_conduction_band_eV": 3.36}, {"charges": "+1/0", "above_valence_band_eV": 4.99, "below_conduction_band_eV": 0.36}]}, "structure": {"cell": {"a": 5.441, "b": 8.197, "c": 6.504}, "sites": [["Mg", "4a", 0, 0, 0], ["Se", "4c", 0, 0.3517, 0.25], ["O", "8f", 0, 0.2444, 0.0406], ["O", "8g", 0.2472, 0.4717, 0.25]], "relaxed_in": "r²SCAN", "starting_structure": "a calculated one from the Materials Project"}, "ground_state": {"method": "r²SCAN", "program": "our DFT code", "energy_above_hull_meV_per_atom": 0, "magnetic_order": "none"}, "notes_on_the_results": {"notes": ["Charges from +2 to −2 were calculated, in a supercell of 96 atoms whose images lie 10.9 Å apart. There, at one mean-value k-point, away from Γ, VASP relaxed 19 defect structures with PBEsol, and then, with r²SCAN, the best at each charge that the defect held. A relaxation stops, often at its first step in the second functional, once it is predicted to gain under 4 meV more in the first or 8 meV in the second, and that gain is counted. One that runs out of steps may have up to 50 meV left. The size correction (after Kumagai and Oba) uses a static permittivity of 5.5 to 9.4 by axis. Of two sites it is on the one that is lowest at a charge of −2, by 0.22 eV in PBEsol. Its other charges were started only there, and on another site its levels may differ.", "VASP then ran HSE06 on three of the defect's structures and on the perfect cell, with the atoms held. Those are the states that were stable in r²SCAN or might become so, and the hybrid hasn't tested any other charge. The valence-band top is the perfect cell's highest level, moved by r²SCAN's step from its k-point to the true top, and the gap of 5.3 eV is HSE06's by our DFT code.", "As the Fermi level rises through the gap, the defect's charge goes from +2 to +1, then 0. (+2/+1) lies 1.98 eV above the valence-band top and 3.36 eV below the conduction-band bottom. (+1/0) lies 4.99 eV above the valence-band top and 0.36 eV below the conduction-band bottom. No negative state was found to be stable in the gap.", "Counting from the valence-band top, the study from r²SCAN's energies, in the same gap, has (+2/+1) at 1.98 eV; (+1/0) at 4.96 eV.", "At a charge of 0, it has 1 O at 1.20 Å and 1 Mg at 2.27 Å, where O had 1 Se at 1.67 Å and 2 Mg at 2.14 Å (of which 1 Mg is now 3.75 Å away and 1 Se is now 2.12 Å away), and lies 1.5 Å off the site, and one Se atom has moved 1.0 Å off its site. At a charge of +1, with one unpaired electron and 77% of the atoms' spin on one Se and one O, it has 2 O at 1.16 to 1.19 Å, where O had 1 Se at 1.67 Å and 2 Mg at 2.14 Å (of which 2 Mg are now 2.98 to 4.07 Å away and 1 Se is now 2.84 Å away), and lies 1.9 Å off the site, and one O atom has moved 1.7 Å towards the defect's site. At a charge of +2, it has 2 O at 1.15 to 1.19 Å, where O had 1 Se at 1.67 Å and 2 Mg at 2.14 Å (of which 2 Mg are now 2.99 to 4.09 Å away and 1 Se is now 2.85 Å away), and lies 1.9 Å off the site, and one O atom has moved 2.0 Å towards the defect's site.", "At a charge of +1, HSE06 leaves a force of 1.5 eV/Å, net of any in the perfect cell, on an atom, so that state might gain up to some tenths of an eV by relaxing.", "HSE06 often makes so wide a gap too narrow, by a few tenths of an eV or, in the widest, by over 2 eV, so levels may lie further from one edge or both than is given, and one just inside the true gap may be missed."]}, "run_times": {"this_property": ["Our DFT code, r²SCAN single point (12 atoms, 60 k-points): 7 s on 4 vCPUs (AMD EPYC).", "Our DFT code, HSE06 single point with band energies (12 atoms, 45 k-points, bands at 2 k-points): 25 s on 16 vCPUs (AMD EPYC).", "Our DFT code, r²SCAN single point with band energies (12 atoms, 180 k-points, bands at 4 k-points): 11 s on 4 vCPUs (AMD EPYC).", "Our DFT code, r²SCAN DFPT Γ-point phonons, permittivity and Born charges with their ground state (12 atoms, 60 k-points, further k-points of its own for the field's response): 22 s on 16 vCPUs (AMD EPYC).", "pydefect, finite-size charge corrections, 20 runs: 2 to 3 s each on 4 vCPUs (AMD EPYC), summing to 53 s.", "Its runs, timed or not, include those on the perfect crystal, and the semilocal search for the defect's structures."]}}